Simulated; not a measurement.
{"formula": "Ce2O3", "space_group": "P-3m1", "property": "relaxed structure and ground state", "method": {"name": "r²SCAN+U (U = 1 eV on Ce)", "program": "dft", "in_general": "The crystal is relaxed with density functional theory in a plane-wave PAW code, using r²SCAN+U, with spin. That is r²SCAN, a meta-GGA functional, with Dudarev's U of 1.4 eV on Ti, 1 eV on V, 1 eV on Cr, 1.7 eV on Mn, 2.5 eV on Fe, 2.3 eV on Co, 2.4 eV on Ni, 2.7 eV on Mo, 3 eV on W, 1 eV on Ce and 1 eV on uranium. DFT starts from a learned potential's guess (PET-MAD or PET-OMat) where that lies near the starting structure, and from the starting structure too where the guess goes far. A few collinear magnetic orders are tried wherever a moment survives, and the relaxation keeps the starting symmetry unless such an order, or an order of the orbitals, lowers it. All this is at 0 K, for perfectly ordered crystals, without zero-point energy, spin–orbit coupling or long-range dispersion forces. On Ce and uranium the U acts on the f orbitals. We chose 1 eV since it fits the measured enthalpies of 5 compounds of Ce best. Those of 13 of uranium would fit a little better at 0.5 eV, but a smaller U gives smaller gaps. With each compound left out of the fit, they miss by 0.03 and 0.04 eV per atom on average, and trivalent uranium comes out about 0.1 too low. Of six compounds that the fit never saw, the bromides and iodides miss by 0.04, and UF₅ and UF₆ come out 0.14 too low. A U of 3 eV would make the first two 2.7 and 3.9, but hardly widens CeO₂'s, whose f shell is empty. An open f shell's orbitals can order and distort a crystal that is really symmetric, as they strain cubic UO₂ by 2.7%. Such a distortion is averaged out of the printed crystal, as a magnetic order's is, unless it reaches 3% or 0.1 Å. On the other metals the U acts on the d orbitals, made orthogonal to their neighbours' orbitals. Shinagawa et al. fitted the values to oxides' enthalpies and cathodes' voltages (2026, arXiv:2611.35542), and we refitted V's and Fe's to measured enthalpies, since theirs act on other orbitals and are too strong on these. With a U the d or f electrons can settle in several states, so the DFT code searches for the lowest within the cell. Where its orbitals have less symmetry than the crystal, the atoms are free to follow. Bonding puts some charge into orbitals that are formally empty, most often under 0.4 of an electron for each orbital and spin, but up to about 0.75 in those that point at the anions around trivalent or tetravalent Mn or Ni. So a d shell's printed occupations add up to more than its ion's count, by about 0.3 for a divalent ion in an oxide, 1 for a trivalent one, 2 for a tetravalent one, and 2 to 4.5 where it is formally empty. In an oxide, an f shell's excess is about 0.2 for Ce³⁺ or U³⁺, 0.9 for Ce⁴⁺, 0.8 for U⁴⁺, 1.7 for U⁵⁺ and 2.6 for U⁶⁺, so from U⁴⁺ up the valence shows in how many orbitals are nearly full, and not in their sum.", "caveats": ["The reference energies of O₂, F₂, Cl₂ and each metal with a U, and most values of U, were fitted to measured formation enthalpies, which may have included this crystal's.", "A structure of 1926 has it in P321. This is the accepted one, in P-3m1."]}, "structure": {"cell": {"a": 3.877, "c": 6.091}, "sites": [["Ce", "2d", "1/3", "2/3", 0.2458], ["O", "1a", 0, 0, 0], ["O", "2d", "1/3", "2/3", 0.6457]], "relaxed_in": "r²SCAN+U (U = 1 eV on Ce)", "starting_structure": "a calculated one from the Materials Project", "before_relaxation": {"space_group": "P-3m1", "cell": {"a": 3.871, "c": 5.896}, "sites": [["Ce", "2d", "1/3", "2/3", 0.2387], ["O", "1a", 0, 0, 0], ["O", "2d", "1/3", "2/3", 0.6489]]}}, "values": {"volume_Å3_per_atom": 15.86, "density_g_per_cm3": 6.87, "formation_energy_eV_per_atom": -3.771, "band_gap_eV": 1.33, "least_direct_gap_eV": 1.33, "magnetic_order": "antiferromagnetic", "net_spin_moment_μB_per_formula_unit": 0.0, "largest_atomic_spin_moment_μB": 0.92}, "notes_on_the_results": {"notes": ["Relaxed Ce₂O₃: space group P-3m1, 5 atoms in the primitive cell, 15.86 Å³ per atom, 6.87 g/cm³", "Neighbours: Ce has 7 O (3 at 2.33, 1 at 2.44 and 3 at 2.69 Å). O1 has 6 Ce at 2.69 Å. O2 has 4 Ce (3 at 2.33 and 1 at 2.44 Å). The shortest Ce–Ce distance is 3.74 Å.", "Formation energy: −3.771 eV per atom, from Ce's fitted energy and O₂'s fitted energy.", "Magnetism: antiferromagnetic, with no net moment. Spins are opposed in all of the Ce–Ce pairs at 3.74 Å and in all at 3.82 Å. The spins form alternating (001) layers, 3.1 Å apart. The pairs that O bridges at over 140° are Ce–O–Ce at 5.39 Å (180°), all opposed. The moments within atomic spheres, whose radii are about 0.4 of each atom's shortest bond and so grow with it, are Ce ±0.92 μB.", "This is the lowest state found from nine collinear starts. On the structure relaxed from parallel spins, rougher runs with fewer k-points give the states these energies in meV per Ce, by the share of Ce–Ce pairs that are opposed: this order (all at 3.74 Å, all at 3.82 Å and all at 5.39 Å), −2.4; none at 3.74 Å, all at 3.82 Å and none at 5.39 Å, −2.2; 2/3 at 3.74 Å, 2/3 at 3.82 Å and none at 5.39 Å, −1.0; 1/3 at 3.74 Å, 2/3 at 3.82 Å and all at 5.39 Å, −1.0; parallel, 0. With the full k-points, and relaxed only where that promised a gain, this state lies 2.4 meV per Ce below parallel spins. This order promised next to none, so its structure is the one to which the parallel start relaxed. The list leaves out further states, from −0.5 up.", "Occupations of the f shells' natural orbitals, out of 1 for each spin, with U = 1 eV on Ce: Ce, majority 0.98, 0.04, 0.02 × 2, 0.01 × 3 and minority 0.03, 0.02 × 2, 0.01 × 4.", "These electrons may settle in several states, and this is the lowest that a search found in this cell. The moment on Ce is the spin alone, without the orbital moment, which opposes the spin and is usually larger. A run that starts from free atoms' orbitals, with high parallel spins, ends instead in a metal. Before any relaxation, that lies 145 meV per atom above the lowest state that a search of the orbitals finds.", "Band gap (r²SCAN+U): 1.33 eV, direct, at K."]}, "run_times": {"this_calculation": ["r²SCAN+U single point, 20 runs: from 3 s (5 atoms, 196 k-points, light settings) to 2.2 min (5 atoms, 144 k-points, spin-polarised) on 4 vCPUs, summing to 10 min.", "r²SCAN+U search for the lowest filling of the orbitals, 2 runs (5 atoms, 36 k-points, spin-polarised, light settings): 3 to 32 s each on 4 vCPUs (AMD EPYC).", "r²SCAN+U relaxation (5 atoms, 288 k-points, spin-polarised, 8 steps): 94 s on 4 vCPUs (Intel Xeon).", "r²SCAN+U single point with band energies, 2 runs (5 atoms, 576 k-points, spin-polarised): 16 s (bands at 11 k-points) and 21 s (bands at 100 k-points) on 4 vCPUs (AMD EPYC).", "Together these used 52 vCPU-minutes."]}}